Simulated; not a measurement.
{"formula": "ThN", "space_group": "Fm-3m", "property": "relaxed structure and ground state", "method": {"name": "LAK", "program": "VASP 6.6.1", "in_general": "The crystal is relaxed with density functional theory in VASP, a plane-wave PAW code, using LAK, a meta-GGA functional, with spin. DFT starts from a learned potential's guess (PET-MAD or PET-OMat) where that lies near the starting structure, and from the starting structure too where the guess goes far. A few collinear magnetic orders are tried wherever a moment survives, and the relaxation keeps the starting symmetry unless such an order lowers it. All this is at 0 K, for perfectly ordered crystals, without zero-point energy, spin–orbit coupling, a Hubbard U or long-range dispersion forces. VASP gives the energies, forces and stresses, and our own optimiser moves the atoms and the cell, with the stress corrected for the finite cutoff."}, "notes": ["Thorium has no stable isotope, so this crystal is radioactive."], "values": {"volume_Å3_per_atom": 17.77, "density_g_per_cm3": 11.5, "formation_energy_eV_per_atom": -1.628, "band_gap_eV": 0.0, "magnetic_order": "none"}, "structure": {"cell": {"a": 5.219}, "sites": [["Th", "4a", 0, 0, 0], ["N", "4b", 0.5, 0.5, 0.5]], "relaxed_in": "LAK", "starting_structure": "a measured one from the Crystallography Open Database", "before_relaxation": {"space_group": "Fm-3m", "cell": {"a": 5.15}, "sites": [["Th", "4a", 0, 0, 0], ["N", "4b", 0.5, 0.5, 0.5]]}}, "measured": ["Measured at an unlisted temperature: a = 5.150 Å (Holleck and Smailos, Journal of Nuclear Materials 91, 237, 1980; COD 1538279). The relaxed volume is 4.1% larger."], "notes_on_the_results": {"notes": ["Relaxed ThN: space group Fm-3m, 2 atoms in the primitive cell, 17.77 Å³ per atom, 11.50 g/cm³", "Neighbours: Th has 6 N at 2.61 Å and 12 Th at 3.69 Å [ThN₆ octahedron]. N has 6 Th at 2.61 Å.", "Formation energy: −1.628 eV per atom, from fcc Th (space group Fm-3m) and N₂ molecules.", "Magnetism: no moments. No lower state came from starting with parallel spins. The first, coarse run had moments, which died in the relaxation.", "Band gap (LAK): none, so it is a metal. The density of states at the Fermi level, averaged over about 0.1 eV, is 0.54 per eV per atom."]}, "run_times": {"this_calculation": ["VASP, LAK single point, 3 runs (2 atoms, light settings): from 19 s (10×10×10 k-mesh) to 34 s (10×10×10 k-mesh, spin-polarised) on 4 vCPUs (Intel Xeon), summing to 74 s.", "The learned potential PET-OMat, finite-difference Hessian to precondition DFT's relaxation, 3 runs (2 atoms): 8 to 9 s each on 4 vCPUs (Intel Xeon), summing to 25 s.", "VASP, LAK relaxation, 3 runs (2 atoms): from 83 s (15×15×15 k-mesh, 3 steps) to 6.3 min (11×11×11 k-mesh, spin-polarised, 4 steps) on 4 vCPUs (Intel Xeon), summing to 10 min.", "VASP, LAK single point with band energies (2 atoms, 11×11×11 k-mesh, bands at 108 k-points): 47 s on 4 vCPUs (Intel Xeon).", "Together these used 51 vCPU-minutes."]}}